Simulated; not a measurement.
{"formula": "MgCdZn2Se4", "space_group": "I-42m", "property": "dielectric response", "method": {"name": "r²SCAN perturbation theory for the field, and r²SCAN+rVV10 finite displacements for the vibrations, at 0 K", "program": "dft", "known_error": "In our tests against measurements, in r²SCAN, electronic permittivities of main-group and closed-shell compounds were typically 4% too high (65 crystals), and static ones under 20 were 4% off (85, mostly measured at room temperature)."}, "notes": ["The indices and the reflectance, at normal incidence, hold well below the gap and above the vibrations, and the polarisability is by Clausius and Mossotti's relation. A single permittivity is a mean over directions, and the single index and the reflectance follow from the mean electronic permittivity. The principal indices are listed lowest first, and the birefringence is their spread.", "Tensors have x along a and y in the plane of a and b, and a Born tensor is that of the atom at its site's listed position, with a row for each direction of the field.", "The listed frequencies are harmonic, at Γ and transverse, with each degenerate set given once. Stability away from Γ wasn't calculated.", "The static permittivity is for a cell that keeps its shape, so it leaves out any part from a piezoelectric strain.", "The remaining notes are on the crystal's structure and ground state.", "The gap in r²SCAN+rVV10 is typically 20 to 30% too narrow, by our tests."], "structure": {"cell": {"a": 5.795, "c": 11.774}, "sites": [["Mg", "2a", 0, 0, 0], ["Cd", "2b", 0, 0, 0.5], ["Zn", "4d", 0, 0.5, 0.25], ["Se", "8i", 0.2438, 0.2438, 0.1343]], "relaxed_in": "r²SCAN+rVV10", "starting_structure": "a calculated one from the Alexandria database"}, "values": {"static_permittivity": 8.75, "electronic_permittivity": 5.77, "ionic_permittivity": 2.98, "refractive_index": 2.4, "principal_refractive_indices": [2.399, 2.405, 2.405], "birefringence": 0.005, "reflectance_below_the_gap": 0.17, "electronic_polarisability_Å3_per_formula_unit": 29.0, "static_permittivity_tensor": [[8.8, 0, 0], [0, 8.8, 0], [0, 0, 8.66]], "electronic_permittivity_tensor": [[5.78, 0, 0], [0, 5.78, 0], [0, 0, 5.76]], "born_charges_e": [{"site": "Mg", "mean": 1.91, "tensor": [[1.83, 0, 0], [0, 1.83, 0], [0, 0, 2.09]]}, {"site": "Cd", "mean": 2.14, "tensor": [[2.01, 0, 0], [0, 2.01, 0], [0, 0, 2.41]]}, {"site": "Zn", "mean": 2.07, "tensor": [[2.18, -0.19, 0], [0.19, 2.18, 0], [0, 0, 1.84]]}, {"site": "Se", "mean": -2.05, "tensor": [[-2.05, 0.18, 0.01], [0.18, -2.05, 0.01], [-0.02, -0.02, -2.05]]}], "infrared_active_frequencies_cm-1": [58, 74, 93, 170, 192, 196, 198, 201, 285, 311], "permittivity_that_each_adds": [0.01, 0.09, 0.08, 0.47, 0.02, 0.52, 0.66, 0.53, 0.4, 0.19], "other_optical_frequencies_cm-1": [77, 170, 176, 188, 205], "highest_polar_longitudinal_frequency_cm-1": 329}, "ground_state": {"method": "r²SCAN+rVV10", "program": "dft", "energy_above_hull_meV_per_atom": 22, "magnetic_order": "none"}, "notes_on_the_results": {"notes": ["Of the 2.98 that the ions add to the mean permittivity, 0.66 comes from the vibration at 198 cm⁻¹ (kinetic energy 55% Zn and 42% Se), 0.53 from that at 201 cm⁻¹ (58% Se and 40% Zn) and 0.52 from that at 196 cm⁻¹ (51% Se and 44% Zn). The lowest vibration that adds 0.1 or more is at 170 cm⁻¹ (36% Zn, 32% Cd and 30% Se), and adds 0.47. The polar vibrations' mean frequency, weighted by what each adds and taken over inverse squares, is 178 cm⁻¹.", "The lowest optical vibration's kinetic energy is 37% Cd, 34% Se and 27% Zn, and the highest one's 82% Mg and 18% Se."]}, "run_times": {"this_property": ["r²SCAN+rVV10 finite-difference Γ-point phonons with their ground state (8 atoms, 75 k-points): 38 s on 16 vCPUs (AMD EPYC).", "r²SCAN DFPT permittivity and Born charges with their ground state (8 atoms, 75 k-points, further k-points of its own for the field's response): 64 s on 4 vCPUs (AMD EPYC).", "Together these used 14 vCPU-minutes."]}}